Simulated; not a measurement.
{"material": "amorphous Si₃₉Ge₂₆Te₃₅", "nominal_atomic_percent": {"Ge": 26.0, "Si": 39.0, "Te": 35.0}, "how_its_cells_were_made": "A learned potential (a NEP) cooled 6 melts of about 100 atoms (starting temperature 1200 K) at 0.7 K/ps, under 0.3 GPa, and another, PET-MAD, annealed them. VASP, in r²SCAN+rVV10 without spin, then relaxed each glass's atoms and volume at 0 K. The melts were cooled under a load, which was chosen to bring six trial glasses near their measured densities. So fast a quench leaves more disorder than a real glass has, and the composition may really crystallise or unmix.", "cell": "Number 2 of 6. One cell's values scatter about the glass's.", "atoms_in_the_cell": {"Ge": 26, "Si": 39, "Te": 35}, "structure": {"method": "A learned potential's quench, last relaxed in r²SCAN+rVV10 by our DFT code.", "cubic_cell_side_angstrom": 14.051, "positions_angstrom": {"Ge": [[12.98, 6.62, 11.95], [2.77, 9.28, 5.62], [1.2, 7.53, 1.86], [4.48, 2.85, 2.76], [9.63, 8.36, 10.59], [6.38, 13.45, 9.83], [9.47, 0.45, 12.55], [13.24, 6.62, 8.28], [2.13, 8.03, 9.63], [11.26, 11.13, 13.47], [3.82, 6.72, 13.02], [6.03, 10.6, 0.73], [11.5, 11.17, 1.87], [11.91, 2.03, 0.96], [13.05, 0.98, 2.95], [8.72, 0.43, 10.22], [8.01, 11.98, 0.98], [12.96, 7.87, 1.07], [7.18, 8.55, 7.98], [1.11, 10.73, 6.84], [12.93, 4.16, 0.46], [5.16, 3.16, 12.49], [5.72, 3.65, 4.92], [8.68, 1.37, 6.61], [12.56, 5.77, 6.01], [0.98, 5.66, 5.64]], "Si": [[5.04, 2.42, 6.93], [9.68, 2.06, 1.79], [0.94, 1.85, 4.27], [4.67, 8.12, 2.25], [8.06, 3.42, 5.32], [9.52, 12.07, 2.8], [1.17, 4.14, 3.81], [5.67, 7.16, 0.39], [1.9, 4.3, 11.08], [3.65, 8.45, 7.77], [2.28, 5.75, 0.58], [7.27, 3.7, 13.44], [0.23, 13.88, 7.71], [4.39, 6.23, 7.52], [12.99, 14.02, 9.76], [5.36, 6.0, 5.4], [3.82, 6.58, 3.75], [2.38, 5.04, 7.5], [11.83, 9.03, 2.86], [5.48, 5.37, 9.44], [6.06, 9.76, 3.06], [4.11, 5.04, 11.39], [1.73, 7.52, 4.29], [7.96, 9.01, 4.24], [6.9, 0.02, 1.13], [9.1, 12.14, 12.93], [11.79, 0.88, 12.94], [2.74, 2.71, 7.53], [1.21, 5.78, 9.38], [12.89, 12.89, 13.26], [4.19, 2.05, 0.39], [0.67, 1.88, 6.63], [7.26, 7.35, 5.83], [6.09, 3.16, 8.94], [9.46, 0.27, 3.26], [3.05, 4.73, 2.54], [5.23, 1.67, 10.57], [8.15, 1.68, 0.09], [1.04, 4.21, 13.34]], "Te": [[6.56, 5.03, 1.44], [3.12, 0.73, 3.83], [2.76, 8.9, 12.04], [13.92, 9.26, 8.85], [1.65, 1.86, 0.13], [13.79, 12.66, 1.72], [7.41, 11.28, 11.35], [4.63, 13.62, 0.15], [11.2, 6.07, 13.95], [13.05, 5.04, 2.9], [7.05, 7.22, 10.29], [13.18, 12.22, 6.07], [12.82, 3.34, 7.47], [9.54, 4.02, 3.35], [13.09, 9.29, 12.79], [2.43, 12.68, 8.11], [9.66, 9.32, 8.1], [6.19, 0.16, 6.96], [11.25, 6.2, 9.96], [8.68, 2.8, 8.94], [8.85, 5.53, 6.62], [4.62, 11.0, 4.74], [13.05, 8.8, 4.98], [2.74, 9.6, 1.37], [12.67, 2.2, 10.96], [9.11, 11.11, 5.12], [6.9, 0.37, 3.66], [10.7, 13.07, 9.11], [11.25, 0.81, 4.95], [9.04, 4.66, 12.03], [2.58, 1.92, 10.05], [5.26, 10.24, 8.51], [0.42, 12.58, 11.32], [7.5, 8.61, 13.69], [9.62, 7.84, 2.7]]}}, "density": {"method": "The volume that VASP's r²SCAN+rVV10 gave after the learned potential's quench.", "known_error": "It was about 4% under the measured density in 32 chalcogenide glasses and films.", "g_per_cm3": 4.46}, "thermal_conductivity": {"method": "Calculated by the harmonic theory of Allen and Feldman, in r²SCAN+rVV10 without spin, by our plane-wave PAW DFT code. That relaxed the cell's atoms again at its volume, to 0.003 eV/Å, and found its force constants by perturbation theory, at 300 eV and Γ. They were interpolated to 4×4×4 wavevectors. The long-ranged forces of the Born charges are left out in this cell, where the filled and empty levels at that k-point, which may be a defect's, lie within 0.5 eV, and the levels there are smeared by 0.05 eV. A mode's diffusivity sums its couplings to the others by the heat flux, and we gave that sum's delta function a Gaussian's standard deviation of 0.51 meV, which is four spacings of the lower half of the modes. The modes have Bose–Einstein statistics, and the structure is frozen at every temperature. Anharmonicity, the long free paths of sound waves, any electrons' heat and a film's interfaces are left out.", "known_error": "It usually reads low, and it failed its check on changes. For about 35 chalcogenide glasses and films at room temperature, it gave a median of about 0.75 of the measured value, and 0.6 to 1.15 for eight in ten. Most bulk selenides read about 0.7, as did Ge₂Sb₂Te₅, the best-measured film, while one laboratory's films and two Te-rich glasses mostly read high. It followed the changes among bulk Ge–Ga–Se glasses, but among like tellurides it did worse than assuming none. Other temperatures are unchecked, and many such glasses soften or crystallise below 600 K.", "at_300_k_w_per_m_k": 0.175, "along_x_y_and_z_at_300_k_w_per_m_k": [0.154, 0.148, 0.223], "by_temperature_w_per_m_k": {"100 K": 0.148, "150 K": 0.162, "200 K": 0.169, "250 K": 0.173, "300 K": 0.175, "400 K": 0.177, "500 K": 0.179, "600 K": 0.179}}, "run_times": ["r²SCAN+rVV10 relaxation, perturbation theory and Allen–Feldman sums in our DFT code (100 atoms): 677 s on 16 vCPUs (AMD EPYC)."]}